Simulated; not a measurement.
{"property": "core-level binding energies and their shifts (XPS)", "surface": "bare InP(110)", "species": "InMe3 (trimethylindium), after a reaction on the surface. It is split into C2H6In (bonded to the surface's In and P) and CH3 (bonded to the surface's P). Within the adsorbate 1 In–C bond opened.", "structure_from": "r²SCAN+rVV10 in our DFT code relaxed it, after a search with a learned potential. That search was for the whole adsorbate and met this product on the way, so other products may lie lower, and the barrier to it wasn't calculated. In that functional it lies at -1.92 eV from the clean slab and the free adsorbate.", "series": ["Core levels of the products of the adsorption of the compounds MMe3 on bare InP(110), changing the central atom M", "Core levels of the products of the adsorption of InMe3 on the bare (110) faces of zinc-blende semiconductors, changing the compound"], "slab": "The slab was cut from the bulk crystal, with 5 atomic layers and a bare, relaxed back. The lowest 2 are held. Here its cell has 31 In, 30 P, 3 C and 9 H in all, on 1.47 nm², which makes 0.68 of the added species per nm².", "definition": "A binding energy is the energy that takes one electron out of that atom's core shell, with the other electrons relaxed and the nuclei held, as in the main line of an X-ray photoelectron spectrum (XPS). It counts from the clean face's vacuum level, with the substrate's own lines held where they are on the clean face, as spectra are aligned in practice. A measured spectrum counts from the sample's Fermi level, and so lies several eV lower, so it's the distances between the lines here, the substrate's included, that compare with one. A shift is this line less the other, so that a positive one is a higher binding energy. Its initial-state part is the change in the depth of the shell's Kohn–Sham level without a hole, and its final-state part is the rest, which is negative where the hole is better screened. Satellites, multiplets and vibrations are left out.", "method": "Plane-wave PAW DFT in VASP 6.6.1, in r²SCAN, HSE06 and PBEsol, all on that one structure, with a cutoff of 450 eV, real-space projectors, Gaussian smearing of 0.05 eV, a shifted 2×2 mesh, and the Coulomb kernel cut off across the vacuum. The PAW files are In_d, P_GW, C and H. Each energy is the difference of two self-consistent total energies, with and without the hole (ΔSCF). The hole is spherical and has no spin, and the rest of the core is frozen. The runs have no spin. The electron leaves the slab. Our own classical correction turns the thin slab, with a hole in every cell, into a thick solid with one hole. It treats the hole as a charge in a layered dielectric (after Komsa and Pasquarello, Phys. Rev. Lett. 110, 095505, 2013), whose permittivity is the slab's own answer to a field in r²SCAN. With a hole the bands' fillings are held, with few or no empty bands, so VASP's warnings of too few bands and of their order are expected. The energy is minimised until a step gains under 3 meV, or for at most 16 steps (twice, if those still gain over 30), in PBEsol from the ground state's orbitals, and then in each other functional from the last one's. That aims at the state which grows out of the ground state, though where the hole pulls an empty level down, electrons can drift into it. HSE06 took one point of that mesh, plus r²SCAN's change from there to the whole mesh. Charges are Bader's, from critic2, and count the hole's own. They're only a rough guide to a shift, since a hole makes its atom's basin swell, and the border between two atoms of one element moves easily. So a species' gain of Bader electrons overstates what the hole draws from the slab, most of all where its atom is bonded to the surface. A bond here is a distance within about 0.4 Å of the sum of two covalent radii.", "scale": "The calculation gives only differences, so each functional is made to match one measured line of each element, which no shift depends on: In 3d5/2 at 443.9 eV from the Fermi level in indium (as given by the X-Ray Data Booklet), with HSE06 made to match r²SCAN on InMe3 gas instead; C 1s at 290.84 eV in CH4 gas (as given by Wang and Chong, 2025); P 2p3/2 at 137.04 eV in PH3 gas (our estimate from the 136.87 eV of Perry et al., 1974, on a later calibration). ", "known_errors": "Our lab check was on bare and ended faces of Si, Ge, diamond and SiC, small organic molecules on Si and Ge, and bare III–V faces. r²SCAN missed 31 measured shifts between two lines of one element in one sample by 0.12 eV on average, or 25% of their mean size (HSE06 by 0.12 eV and PBEsol by 0.14 eV), and by 0.6 at most, and had the right sign in 24 of the 25 of 0.2 eV or more. It missed 6 distances between lines of unlike elements by 0.17 eV on average, or 0.06% (HSE06 by 0.16 eV and PBEsol by 0.24 eV), and by 0.3 at most. In a change of those from one species or surface to another it missed by 0.23 eV, or 25% of the changes' mean size. That met our own marks. It had no case like this one, with such a species on this sort of substrate, so these values' errors may be larger. The scale of In is set in a metallic crystal, and carries over to other materials less well. On such scales r²SCAN's binding energies of gases were off from measurements by -0.1 to +0.1 eV for Sn, -1.2 to -0.3 eV for Ti, -1.1 to -0.3 eV for Cr, +0.3 to +0.4 eV for Fe and +0.2 to +0.9 eV for Co (at most 0.3%), and no other element was tested. A distance between such a line and another element's has that error too, and shifts between like compounds should be surer. On the molecules by which we chose the PAW files, r²SCAN's shifts differed on average from those of all-electron PySCF, whose whole core relaxes, by 0.04 eV for In (2%; 3 molecules; 0.08 eV in the final-state part alone), 0.05 eV for C (1%; 10 molecules; 0.03 eV in the final-state part alone) and 0.25 eV for P (7%; 6 molecules; 0.10 eV in the final-state part alone). In tests on a few insulators and semiconductors, a line moved by 0.03 eV on average and 0.16 at most with the holes twice as far apart, at the same coverage (21 holes, in PBEsol); by 0.03 eV on average and 0.10 at most with a thicker slab (9 holes, in PBEsol); by 0.01 eV on average and 0.08 at most with a finer k-mesh (15 holes, in PBEsol); by 0.03 eV on average and 0.13 at most with a cutoff of 600 eV and exact projectors (9 holes, in r²SCAN). Between our thin slabs of one compound, the distance of the substrate's own lines from each other varies by up to about 0.4 eV (0.7 in SrTiO₃). No shift of a surface species from a free molecule was checked against measurements, and such a one also has the error of the face's vacuum level. The lines are for this coverage, and include the field of the species in the other cells. In three PBEsol tests outside metals, a quarter of the coverage moved a line by 0.14 to 0.37 eV, or 14 to 27% of the species' change to the vacuum level. A line also depends on its structure: bonds 0.02 Å shorter moved one molecule's Hf 4f by 0.22 eV.", "substrate": {"about": "Its own lines are of a hole on one atom near the clean slab's middle, which is only 4 Å under its outermost atoms, moved by their initial-state shifts to the mean of that element's atoms there.", "binding_energy_eV": {"In 3d5/2": {"r²SCAN": 449.21, "HSE06": 449.18, "PBEsol": 449.12}, "P 2p3/2": {"r²SCAN": 133.32, "HSE06": 133.34, "PBEsol": 133.51}}, "electronic_permittivity_in_the_slab's_middle_in_r²SCAN": 10.2, "change_of_the_vacuum_level_from_the_clean_face's_in_r²SCAN_eV": -0.23}, "lines": [{"line": "In 3d5/2", "atom": "In1", "which_is": "In in C2H6In, bonded to 2 C, and to P and In of the surface", "atoms_like_it_with_itself": 1, "bond_lengths_ang": {"C": [2.17, 2.23], "surface P": [2.78], "surface In": [2.87]}, "height_over_the_clean_face's_outermost_heavy_atom_ang": 1.6, "binding_energy_eV": {"r²SCAN": 448.48, "HSE06": 448.42, "PBEsol": 448.48}, "shifts": [{"from": "the substrate's own line", "eV": {"r²SCAN": -0.74, "HSE06": -0.76, "PBEsol": -0.63}, "initial-state_part_in_r²SCAN_eV": -1.04, "final-state_part_in_r²SCAN_eV": 0.3}, {"from": "free InMe3's In bonded to 3 C", "eV": {"r²SCAN": -2.02, "HSE06": -2.07, "PBEsol": -2.02}, "initial-state_part_in_r²SCAN_eV": 0.32, "final-state_part_in_r²SCAN_eV": -2.34}], "in_r²SCAN": {"bader_charge_without_and_with_the_hole_e": [0.9, 1.04], "species'_gain_of_bader_electrons_with_the_hole": 0.63, "correction_for_the_hole's_images_already_included_eV": 2.23}}, {"line": "C 1s", "atom": "C2", "which_is": "C in CH3, bonded to 3 H, and to P of the surface", "atoms_like_it_with_itself": 1, "bond_lengths_ang": {"H": [1.09, 1.09, 1.09], "surface P": [1.86]}, "height_over_the_clean_face's_outermost_heavy_atom_ang": 1.1, "binding_energy_eV": {"r²SCAN": 289.6, "HSE06": 289.56, "PBEsol": 289.53}, "shifts": [{"from": "free InMe3's C bonded to 3 H and In", "eV": {"r²SCAN": 0.25, "HSE06": 0.18, "PBEsol": 0.06}, "initial-state_part_in_r²SCAN_eV": 1.77, "final-state_part_in_r²SCAN_eV": -1.52}], "in_r²SCAN": {"bader_charge_without_and_with_the_hole_e": [-0.43, -1.29], "species'_gain_of_bader_electrons_with_the_hole": 0.39, "correction_for_the_hole's_images_already_included_eV": 2.18}}, {"line": "C 1s", "atom": "C3", "which_is": "C in C2H6In, bonded to 3 H and In", "atoms_like_it_with_itself": 1, "bond_lengths_ang": {"H": [1.09, 1.09, 1.09], "In": [2.17]}, "height_over_the_clean_face's_outermost_heavy_atom_ang": 3.3, "binding_energy_eV": {"r²SCAN": 287.98, "HSE06": 287.96, "PBEsol": 288.11}, "shifts": [{"from": "free InMe3's C bonded to 3 H and In", "eV": {"r²SCAN": -1.37, "HSE06": -1.43, "PBEsol": -1.36}, "initial-state_part_in_r²SCAN_eV": 0.25, "final-state_part_in_r²SCAN_eV": -1.62}], "in_r²SCAN": {"bader_charge_without_and_with_the_hole_e": [-0.36, -1.17], "species'_gain_of_bader_electrons_with_the_hole": 0.39, "correction_for_the_hole's_images_already_included_eV": 2.55}}, {"line": "C 1s", "atom": "C4", "which_is": "C in C2H6In, bonded to 3 H and In", "atoms_like_it_with_itself": 1, "bond_lengths_ang": {"H": [1.09, 1.09, 1.1], "In": [2.23]}, "height_over_the_clean_face's_outermost_heavy_atom_ang": 1.7, "binding_energy_eV": {"r²SCAN": 288.19, "HSE06": 288.18, "PBEsol": 288.26}, "shifts": [{"from": "free InMe3's C bonded to 3 H and In", "eV": {"r²SCAN": -1.16, "HSE06": -1.21, "PBEsol": -1.22}, "initial-state_part_in_r²SCAN_eV": 0.85, "final-state_part_in_r²SCAN_eV": -2.01}], "in_r²SCAN": {"bader_charge_without_and_with_the_hole_e": [-0.34, -1.22], "species'_gain_of_bader_electrons_with_the_hole": 0.33, "correction_for_the_hole's_images_already_included_eV": 2.26}}, {"line": "In 3d5/2", "atom": "In5", "which_is": "surface In bonded to 3 P, and to In of the species", "atoms_like_it_with_itself": 1, "bond_lengths_ang": {"P": [2.6, 2.61, 2.69], "species In": [2.87]}, "height_over_the_clean_face's_outermost_heavy_atom_ang": 0.0, "binding_energy_eV": {"r²SCAN": 448.67, "HSE06": 448.64, "PBEsol": 448.64}, "shifts": [{"from": "the substrate's own line", "eV": {"r²SCAN": -0.55, "HSE06": -0.54, "PBEsol": -0.48}, "initial-state_part_in_r²SCAN_eV": -0.65, "final-state_part_in_r²SCAN_eV": 0.1}], "in_r²SCAN": {"bader_charge_without_and_with_the_hole_e": [0.57, 0.7], "correction_for_the_hole's_images_already_included_eV": 2.09}}, {"line": "P 2p3/2", "atom": "P6", "which_is": "surface P bonded to 3 In, and to In of the species", "atoms_like_it_with_itself": 1, "bond_lengths_ang": {"In": [2.51, 2.54, 2.59], "species In": [2.78]}, "height_over_the_clean_face's_outermost_heavy_atom_ang": -0.1, "binding_energy_eV": {"r²SCAN": 133.42, "HSE06": 133.44, "PBEsol": 133.6}, "shifts": [{"from": "the substrate's own line", "eV": {"r²SCAN": 0.1, "HSE06": 0.09, "PBEsol": 0.09}, "initial-state_part_in_r²SCAN_eV": 0.03, "final-state_part_in_r²SCAN_eV": 0.07}], "in_r²SCAN": {"bader_charge_without_and_with_the_hole_e": [-0.92, -0.93], "correction_for_the_hole's_images_already_included_eV": 2.02}}, {"line": "P 2p3/2", "atom": "P7", "which_is": "surface P bonded to 3 In, and to C of the species", "atoms_like_it_with_itself": 1, "bond_lengths_ang": {"In": [2.54, 2.54, 2.69], "species C": [1.86]}, "height_over_the_clean_face's_outermost_heavy_atom_ang": -0.3, "binding_energy_eV": {"r²SCAN": 133.87, "HSE06": 133.88, "PBEsol": 134.01}, "shifts": [{"from": "the substrate's own line", "eV": {"r²SCAN": 0.55, "HSE06": 0.54, "PBEsol": 0.5}, "initial-state_part_in_r²SCAN_eV": 0.18, "final-state_part_in_r²SCAN_eV": 0.37}], "in_r²SCAN": {"bader_charge_without_and_with_the_hole_e": [-0.16, -0.5], "correction_for_the_hole's_images_already_included_eV": 2.05}}], "agreement_of_the_functionals": {"shifts_whose_sign_they_agree_on": 6, "shifts_whose_sign_they_disagree_on": 0, "other_shifts_within_0.1_eV_of_zero_in_one_or_more": 2, "their_mean_span": "0.08 eV, or 9% of the shifts' mean size"}, "clean_face's_top_atoms'_binding_energies_in_r²SCAN_eV": ["P bonded to 3 In, 0.0 Å deep: 133.15", "In bonded to 3 P, 0.7 Å deep: 449.51"], "structure": {"about": "In Å, with z along the outward normal. The atoms with lines are numbered, and the rest of the species and the slab's nearest atoms follow.", "cell_ang": [[12.486, 0.0, 0.0], [0.0, 11.772, 0.0], [0.0, 0.0, 23.0]], "atoms": ["In1 0.00 0.00 0.00", "C2 -0.77 4.70 -0.51", "C3 0.80 -1.13 1.67", "C4 -2.09 0.78 0.07", "In5 1.43 1.89 -1.61", "P6 -0.60 -2.07 -1.76", "P7 -0.65 3.57 -1.98", "H 0.12 5.33 -0.47", "H -0.81 4.11 0.41", "H -1.66 5.33 -0.57", "H -2.53 0.49 -0.89", "H -2.06 1.87 0.21", "H -2.72 0.35 0.85", "H 1.05 -0.46 2.49", "H 0.05 -1.85 2.02", "H 1.70 -1.66 1.37", "In -2.93 2.47 -2.21", "In 1.51 -3.31 -2.32", "In -0.69 5.13 -3.98", "In -2.79 -3.24 -2.28", "In -0.62 -0.73 -3.99", "P 1.41 0.76 -3.95", "P 3.34 3.67 -1.55", "P -2.77 0.68 -3.98", "P -4.86 -2.01 -1.63", "P 3.52 -2.01 -1.64"]}, "run_times": ["the ground state of a slab in VASP, in PBEsol and then r²SCAN, with its answer to a field (73 atoms): 691 s on 16 vCPUs (AMD EPYC).", "the ground state of a slab in VASP, in PBEsol and then r²SCAN and then HSE06 (73 atoms): 2,667 s on 16 vCPUs (AMD EPYC).", "a core hole of a slab in VASP, in PBEsol and then r²SCAN, 7 runs (73 atoms): 511 to 728 s each on 16 vCPUs (AMD EPYC, Intel Xeon).", "a core hole of a slab in VASP, in PBEsol and then r²SCAN and then HSE06, 7 runs (73 atoms): 775 to 1,228 s each on 16 vCPUs (AMD EPYC, Intel Xeon)."]}